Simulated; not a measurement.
{"formula": "LiGaW2O8", "space_group": "P2/c", "property": "orbital make-up of the electronic states", "method": {"name": "r²SCAN, with Löwdin's projections of the states", "program": "our DFT code", "known_error": "In our tests on 61 crystals, our DFT code and VASP agreed within 0.05 eV on a centre and 1 point on a share nine times in ten, but another choice of orbitals often changes a share by 10 to 60% of itself, and typically moves a centre by 0.1 eV, or by 0.3 for an early metal's d and 0.7 for a metal's p."}, "notes": ["Our DFT code projects the states on free atoms' orbitals, made orthogonal by Löwdin's method, and our own script averages over energy, so counts and shares are approximate.", "A shell's centre is the mean energy of the middle 80% of its filled states, over all its element's atoms, and its marks are the means around their 10% and 90% points. Its count includes its share of the bonds, so a formally empty shell has one too.", "What a shell has below the lowest energy that is counted, as in the 2s bands of N, O and F, is left out, so its count can be short.", "Energies are from the valence-band top, and states are counted down to −12 eV, or −17 for Ga 4s. A shell may have gaps between its marks, so its centre is a mean and needn't be a level. Weight in a distant band can pull a mark far out, and the centre too.", "The shares of the highest filled and the lowest empty state are means over any states that are degenerate with them. Those within 0.3 eV can differ, since a flatter band nearby can outweigh that state.", "The rest of the states lies in shells that aren't named, such as most elements' outer s, or in no orbital, as between the atoms. Most metals' empty p shells aren't projected on, so their neighbours' counts and shares take in part of that weight.", "These states are calculated without spin–orbit coupling, which would split W 5d.", "The remaining notes are on the crystal's structure and ground state.", "A real form can lie above another if it is made at high pressure or temperature. DFT can also misrank two forms, as r²SCAN puts rutile above anatase, and hcp Co above bcc.", "In a wide-gap oxide of Ti, V, Nb, Ta, Mo or W, the gap in r²SCAN is typically 0 to 15% below the measured edge of absorption, by our tests."], "caution": "The crystal's structure or ground state is in some doubt; see the notes after the results.", "structure": {"cell": {"a": 9.3, "b": 5.665, "c": 4.884, "beta": 90.41}, "sites": [["Li", "2e", 0, 0.16, 0.25], ["Ga", "2f", 0.5, 0.1681, 0.25], ["W", "4g", 0.2498, 0.316, 0.7429], ["O", "4g", 0.1278, 0.1203, 0.6007], ["O", "4g", 0.1524, 0.4005, 0.0589], ["O", "4g", 0.3698, 0.3799, 0.426], ["O", "4g", 0.3861, 0.1186, 0.9105]], "relaxed_in": "r²SCAN", "starting_structure": "a calculated one from the Materials Project"}, "values": {"filled_shells": {"Ga 4s": {"electrons_per_atom": 0.5, "centre_eV": -5.95, "lower_mark_eV": -6.6, "upper_mark_eV": -2.9}, "Ga 4p": {"electrons_per_atom": 0.7, "centre_eV": -3.96, "lower_mark_eV": -5.7, "upper_mark_eV": -1.5}, "W 5d": {"electrons_per_atom": 3.0, "centre_eV": -3.94, "lower_mark_eV": -5.6, "upper_mark_eV": -1.9}, "O 2p": {"electrons_per_atom": 4.8, "centre_eV": -2.33, "lower_mark_eV": -5.1, "upper_mark_eV": -0.4}}, "shares_within_0.3_eV_of_the_valence_band_top_percent": {"O 2p": 97, "W 5d": 1, "the rest": 1}, "shares_within_0.3_eV_of_the_conduction_band_bottom_percent": {"W 5d": 68, "O 2p": 23, "Ga 4s": 4, "Ga 4p": 1, "the rest": 4}, "shares_of_the_highest_filled_state_percent": {"O 2p": 98, "W 5d": 1, "the rest": 1}, "shares_of_the_lowest_empty_state_percent": {"W 5d": 71, "O 2p": 20, "Ga 4s": 4, "Ga 4p": 1, "the rest": 4}}, "ground_state": {"method": "r²SCAN", "program": "our DFT code", "energy_above_hull_meV_per_atom": 7, "magnetic_order": "none"}, "notes_on_the_results": {"notes": ["The remaining notes are on the crystal's structure and ground state.", "The crystal lies 7 meV per atom above another structure of this formula, one built by analogy with a form of LiInW₂O₈, in space group C2/c."]}, "run_times": {"this_property": ["Our DFT code, r²SCAN single point with density of states (24 atoms, 75 k-points, 720-point k-mesh for the density of states): 42 s on 16 vCPUs (AMD EPYC)."]}}